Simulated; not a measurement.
{"material": "amorphous Zn₀.₆Sc₀.₄O₁.₂ on SiGe₃", "family": "amorphous insulators on silicon, germanium and other cubic channels", "design": {"channel": "SiGe3", "host": "Zn", "guest": "Sc", "share": 0.4, "nitrogen": 0}, "what": "one periodic stack of amorphous Zn₀.₆Sc₀.₄O₁.₂ and SiGe₃(001), with two interfaces", "formula": "Sc26Zn39Ge64O94Si24", "method": "A stack is periodic, with two abrupt interfaces on SiGe₃(001), and has no native oxide, interlayer, hydrogen or fixed charge. The insulator has just enough extra anions to take the electrons of the faces' cut bonds. The channel is an unstrained, ordered cell of eight atoms, and not a random alloy. The insulator was melted and quenched between the faces by the learned potential PET-MAD, with every mass set to 25 u, under restraints that keep the channel whole, its back bonds free of anions, the anions apart and the film unpolarised. Then r²SCAN relaxed it for up to about eight steps at one k-point, with the channel's inner planes held, and lined up the two sides by the potentials at their atoms. The insulator's edges are medians over 6 cells of the glass alone, which PET-MAD quenched and r²SCAN relaxed. They are from PBE0 with 1/ε∞ of exact exchange, in one snapshot of PET-MAD's zero-point and 300 K vibrations. The channel's edges are HSE06's at r²SCAN's lattice, with the valence edge raised as spin–orbit coupling raises r²SCAN's. The code is our DFT code, but for the channel's lattice and spin–orbit shift and the glass's ε∞, which are VASP's.", "check_against_measurements": {"summary": "This method failed its check, against internal photoemission from one group on 12 channels and photoemission from seven groups on silicon. Between channels, a change in the insulator's conduction edge over the channel's valence edge was 0.68 eV off (root mean square), where 0.5 was allowed and predicting no change gives 0.70. A change of insulator was 0.69 eV off for electrons, against 0.64, and 0.87 for holes, against 0.92. Without silica, both were about twice as far off as predicting no change. Against internal photoemission, the conduction edges of insulators other than silica lay 0.5 eV too low on silicon, on average, and 0.5 eV too high on germanium. Barriers for holes were 0.7 eV too high on average, and Al₂O₃'s and HfO₂'s on silicon 0.9 to 2.3 eV too high. Nine of the alloy channels weren't compared, SiGe among them. The channel's gap, which the barrier for electrons subtracts, is unchecked, as are the density, the permittivity and the bonds.", "properties": {}}, "caveats": ["The potential feels no long-range field, and it sets where the ions near the interface end up, and so the interface's dipole. Melting eight pairs again in r²SCAN moved their mean barriers by up to 0.7 eV, and the standard errors leave that out.", "A stack has a gap if r²SCAN gives it over 0.3 eV at its one k-point. The others are averaged in, and the mean is unsound if they are the majority.", "By our own rule, a cell is partly crystallised if its cations' strongest Bragg peak is over half a perfect crystal's. Glassy ones have 0.15 to 0.4 of it, and some lie between.", "The hybrid's gaps of these glasses can miss those of real films by about 2 eV either way. Silica's is 9.9 eV against a measured 8.9 (Afanas'ev and Stesmans, 2000)."], "this_stack": {"electron_barrier_ev": 0.979, "hole_barrier_ev": 2.581, "r2scan_gap_at_one_k_point_ev": 1.241}, "mean_of_all_stacks": {"electron_barrier_ev": 1.097, "hole_barrier_ev": 2.464, "percent_with_a_gap": 100.0}, "partly_crystallised": false, "strongest_bragg_peak_of_the_cations": 0.156, "mean_atom_of_the_channel_faces": {"bonds_to_insulator_anions": 2.062, "bonds_to_insulator_cations": 0.0, "bonds_along_the_face": 0.0, "share_with_under_four_bonds": 0.0}, "largest_force_left_ev_angstrom": 0.569, "quench_ps": 14.4, "structure_from_learned_potential": {"lattice_angstrom": [[11.229, 0.0, 0.0], [0.0, 11.229, 0.0], [0.0, 0.0, 32.528]], "sites_fractional": [["Ge", 0.9917, 0.0097, 0.4293], ["Ge", 0.2879, 0.2754, 0.4346], ["Ge", 0.9981, 0.4833, 0.4294], ["Ge", 0.2748, 0.7724, 0.4313], ["Ge", 0.5078, 0.9682, 0.4346], ["Ge", 0.7649, 0.2828, 0.4272], ["Ge", 0.4959, 0.5001, 0.4306], ["Ge", 0.7839, 0.7816, 0.4298], ["Ge", 0.3911, 0.122, 0.3932], ["Ge", 0.3757, 0.6284, 0.3872], ["Ge", 0.8722, 0.135, 0.3857], ["Ge", 0.8864, 0.6292, 0.3889], ["Si", 0.1388, 0.3725, 0.389], ["Si", 0.1322, 0.8873, 0.3903], ["Si", 0.6304, 0.3932, 0.3856], ["Si", 0.6369, 0.8742, 0.3855], ["Si", 0.2565, 0.0064, 0.3479], ["Si", 0.2511, 0.502, 0.346], ["Si", 0.7512, 0.0044, 0.3448], ["Si", 0.7561, 0.5096, 0.3451], ["Ge", 0.0073, 0.2552, 0.3455], ["Ge", 0.0105, 0.7588, 0.3466], ["Ge", 0.5065, 0.2545, 0.3471], ["Ge", 0.5042, 0.7524, 0.3452], ["Ge", 0.1264, 0.1236, 0.3021], ["Ge", 0.3736, 0.3764, 0.3021], ["Ge", 0.1264, 0.6236, 0.3021], ["Ge", 0.3736, 0.8764, 0.3021], ["Ge", 0.6264, 0.1236, 0.3021], ["Ge", 0.8736, 0.3764, 0.3021], ["Ge", 0.6264, 0.6236, 0.3021], ["Ge", 0.8736, 0.8764, 0.3021], ["Ge", 0.0014, 0.9986, 0.2579], ["Ge", 0.2486, 0.2514, 0.2579], ["Ge", 0.0014, 0.4986, 0.2579], ["Ge", 0.2486, 0.7514, 0.2579], ["Ge", 0.5014, 0.9986, 0.2579], ["Ge", 0.7486, 0.2514, 0.2579], ["Ge", 0.5014, 0.4986, 0.2579], ["Ge", 0.7486, 0.7514, 0.2579], ["Ge", 0.3736, 0.1236, 0.2148], ["Ge", 0.3736, 0.6236, 0.2148], ["Ge", 0.8736, 0.1236, 0.2148], ["Ge", 0.8736, 0.6236, 0.2148], ["Si", 0.1264, 0.3764, 0.2148], ["Si", 0.1264, 0.8764, 0.2148], ["Si", 0.6264, 0.3764, 0.2148], ["Si", 0.6264, 0.8764, 0.2148], ["Si", 0.2486, 0.9986, 0.1726], ["Si", 0.2486, 0.4986, 0.1726], ["Si", 0.7486, 0.9986, 0.1726], ["Si", 0.7486, 0.4986, 0.1726], ["Ge", 0.0014, 0.2514, 0.1726], ["Ge", 0.0014, 0.7514, 0.1726], ["Ge", 0.5014, 0.2514, 0.1726], ["Ge", 0.5014, 0.7514, 0.1726], ["Ge", 0.1264, 0.1236, 0.1295], ["Ge", 0.3736, 0.3764, 0.1295], ["Ge", 0.1264, 0.6236, 0.1295], ["Ge", 0.3736, 0.8764, 0.1295], ["Ge", 0.6264, 0.1236, 0.1295], ["Ge", 0.8736, 0.3764, 0.1295], ["Ge", 0.6264, 0.6236, 0.1295], ["Ge", 0.8736, 0.8764, 0.1295], ["Ge", 0.0067, 0.9927, 0.0833], ["Ge", 0.2474, 0.2513, 0.0833], ["Ge", 0.0016, 0.4964, 0.0847], ["Ge", 0.2557, 0.7442, 0.0835], ["Ge", 0.5044, 0.9964, 0.0864], ["Ge", 0.7517, 0.2527, 0.084], ["Ge", 0.5027, 0.5, 0.0818], ["Ge", 0.7583, 0.7442, 0.0834], ["Ge", 0.3637, 0.1059, 0.0441], ["Ge", 0.3784, 0.6215, 0.0343], ["Ge", 0.8847, 0.1262, 0.0414], ["Ge", 0.8582, 0.5911, 0.0394], ["Si", 0.1316, 0.3837, 0.0386], ["Si", 0.1279, 0.8595, 0.0399], ["Si", 0.63, 0.377, 0.0385], ["Si", 0.639, 0.8835, 0.0435], ["Si", 0.2698, 0.9607, 0.9991], ["Si", 0.2308, 0.5158, 0.9905], ["Si", 0.7354, 0.0321, 0.0013], ["Si", 0.7471, 0.4272, 0.9775], ["Ge", 0.9995, 0.2634, 0.9941], ["Ge", 0.0095, 0.7071, 0.0024], ["Ge", 0.5024, 0.222, 0.0035], ["Ge", 0.5052, 0.7803, 0.9976], ["Sc", 0.998, 0.1384, 0.528], ["O", 0.9276, 0.1702, 0.6195], ["Zn", 0.554, 0.353, 0.676], ["O", 0.7041, 0.1477, 0.5959], ["O", 0.6464, 0.3492, 0.9503], ["Sc", 0.8872, 0.8769, 0.841], ["Zn", 0.893, 0.1398, 0.6796], ["O", 0.2173, 0.2044, 0.7044], ["O", 0.6923, 0.2343, 0.4706], ["Sc", 0.2948, 0.5525, 0.7777], ["Zn", 0.6913, 0.6484, 0.6802], ["Sc", 0.9463, 0.8538, 0.69], ["Sc", 0.6039, 0.8849, 0.8985], ["O", 0.0013, 0.2555, 0.7781], ["Sc", 0.5076, 0.7502, 0.6127], ["O", 0.1389, 0.2325, 0.5604], ["O", 0.9226, 0.4475, 0.6215], ["O", 0.5507, 0.9919, 0.7444], ["Zn", 0.8482, 0.5688, 0.8239], ["O", 0.4494, 0.3082, 0.6318], ["Zn", 0.2979, 0.2589, 0.65], ["O", 0.5614, 0.525, 0.893], ["O", 0.3723, 0.6438, 0.6315], ["O", 0.1272, 0.6121, 0.977], ["O", 0.7598, 0.5842, 0.7323], ["O", 0.7235, 0.356, 0.6643], ["Sc", 0.7463, 0.7358, 0.7694], ["O", 0.3834, 0.8777, 0.4484], ["O", 0.7798, 0.8172, 0.8931], ["Sc", 0.8033, 0.3042, 0.613], ["Zn", 0.9671, 0.3345, 0.8989], ["Zn", 0.2249, 0.3616, 0.5333], ["O", 0.2895, 0.6241, 0.7227], ["Zn", 0.7039, 0.4236, 0.8923], ["Zn", 0.0593, 0.3341, 0.6045], ["O", 0.9073, 0.7168, 0.8045], ["Zn", 0.6167, 0.1551, 0.8407], ["O", 0.6568, 0.649, 0.6082], ["O", 0.4369, 0.2245, 0.9516], ["Zn", 0.2342, 0.5277, 0.8674], ["Sc", 0.6164, 0.1619, 0.7438], ["Zn", 0.4852, 0.8408, 0.7164], ["Sc", 0.5425, 0.8884, 0.7966], ["O", 0.8865, 0.2865, 0.5384], ["O", 0.7699, 0.5352, 0.9445], ["Zn", 0.8999, 0.9089, 0.9301], ["O", 0.2576, 0.0944, 0.6301], ["O", 0.543, 0.7844, 0.8529], ["Zn", 0.6973, 0.9373, 0.6863], ["O", 0.5422, 0.5672, 0.4756], ["Sc", 0.0775, 0.3903, 0.8102], ["Zn", 0.14, 0.0518, 0.6717], ["Zn", 0.6816, 0.517, 0.5748], ["O", 0.2327, 0.3826, 0.7635], ["Sc", 0.4688, 0.3884, 0.9203], ["O", 0.4877, 0.9295, 0.6077], ["O", 0.13, 0.5617, 0.8025], ["O", 0.3382, 0.8713, 0.6889], ["O", 0.1182, 0.6533, 0.6378], ["Zn", 0.7474, 0.9425, 0.498], ["O", 0.7183, 0.3514, 0.7533], ["O", 0.265, 0.2397, 0.4879], ["O", 0.7246, 0.1469, 0.7957], ["Zn", 0.8325, 0.2828, 0.7962], ["O", 0.5541, 0.52, 0.6987], ["O", 0.8282, 0.0664, 0.5275], ["Zn", 0.5434, 0.2306, 0.5936], ["Sc", 0.1132, 0.3625, 0.705], ["Sc", 0.2298, 0.5662, 0.6004], ["O", 0.8687, 0.3454, 0.9768], ["Zn", 0.7872, 0.7723, 0.6151], ["Zn", 0.0273, 0.6442, 0.7618], ["O", 0.3337, 0.6481, 0.8449], ["O", 0.7936, 0.0242, 0.9552], ["O", 0.1038, 0.8843, 0.6506], ["O", 0.5937, 0.7778, 0.9512], ["O", 0.8767, 0.9075, 0.4471], ["Sc", 0.525, 0.6103, 0.8429], ["O", 0.1821, 0.3947, 0.6452], ["O", 0.314, 0.5091, 0.5408], ["O", 0.8126, 0.2846, 0.8915], ["O", 0.6268, 0.1244, 0.9864], ["Sc", 0.3308, 0.0714, 0.8346], ["O", 0.108, 0.4039, 0.8741], ["O", 0.4625, 0.4845, 0.7961], ["Sc", 0.5267, 0.9466, 0.5484], ["O", 0.2164, 0.0266, 0.959], ["O", 0.958, 0.2929, 0.6942], ["Zn", 0.947, 0.5675, 0.5784], ["O", 0.0034, 0.5075, 0.7195], ["Zn", 0.202, 0.0674, 0.5742], ["Zn", 0.2188, 0.3054, 0.9101], ["Sc", 0.8339, 0.413, 0.7096], ["Zn", 0.3636, 0.8154, 0.8592], ["O", 0.3898, 0.3909, 0.4457], ["O", 0.0447, 0.9883, 0.5659], ["O", 0.5964, 0.7967, 0.6709], ["O", 0.482, 0.2616, 0.7223], ["O", 0.0411, 0.0912, 0.4714], ["O", 0.2437, 0.7182, 0.4814], ["Zn", 0.9015, 0.4329, 0.5097], ["Zn", 0.4558, 0.3423, 0.8318], ["O", 0.2935, 0.4462, 0.952], ["Sc", 0.3277, 0.2301, 0.7527], ["Sc", 0.8303, 0.029, 0.592], ["O", 0.3684, 0.9157, 0.8101], ["Zn", 0.3686, 0.9729, 0.6442], ["O", 0.8281, 0.927, 0.6423], ["Zn", 0.3637, 0.0788, 0.9272], ["O", 0.7033, 0.8792, 0.5591], ["Sc", 0.702, 0.1798, 0.9245], ["O", 0.418, 0.9585, 0.8901], ["O", 0.7257, 0.8855, 0.8087], ["O", 0.5565, 0.7433, 0.7617], ["Zn", 0.9828, 0.5757, 0.6632], ["Zn", 0.1603, 0.5981, 0.5159], ["O", 0.3452, 0.3895, 0.8747], ["Sc", 0.0597, 0.0926, 0.7668], ["O", 0.5271, 0.1436, 0.5419], ["O", 0.4616, 0.7609, 0.5476], ["O", 0.4546, 0.1822, 0.8071], ["Zn", 0.8018, 0.0012, 0.7676], ["O", 0.5742, 0.2922, 0.8752], ["O", 0.9959, 0.9629, 0.8864], ["O", 0.5759, 0.9802, 0.4833], ["O", 0.9045, 0.4173, 0.8258], ["O", 0.8613, 0.6966, 0.664], ["O", 0.879, 0.3846, 0.4475], ["Zn", 0.439, 0.609, 0.5184], ["O", 0.9188, 0.7692, 0.9629], ["O", 0.7289, 0.7684, 0.4799], ["Zn", 0.7836, 0.7282, 0.5339], ["Zn", 0.4089, 0.5833, 0.6844], ["O", 0.3267, 0.9918, 0.5384], ["O", 0.6504, 0.0541, 0.8864], ["O", 0.9209, 0.7418, 0.5752], ["O", 0.2239, 0.1199, 0.7886], ["O", 0.6645, 0.3555, 0.5702], ["O", 0.0087, 0.0323, 0.7091], ["O", 0.0959, 0.4866, 0.5627], ["O", 0.0589, 0.2364, 0.9416], ["O", 0.8041, 0.8593, 0.7289], ["Sc", 0.0706, 0.8228, 0.5931], ["Sc", 0.6157, 0.4979, 0.7585], ["Zn", 0.299, 0.8236, 0.5282], ["O", 0.7459, 0.0955, 0.7076], ["Zn", 0.3803, 0.1432, 0.5142], ["Zn", 0.7615, 0.7041, 0.9407], ["O", 0.1918, 0.7268, 0.5626], ["O", 0.0393, 0.5188, 0.4805], ["O", 0.0676, 0.764, 0.7231], ["O", 0.6819, 0.5854, 0.8114], ["Sc", 0.2026, 0.7522, 0.6844], ["O", 0.385, 0.8825, 0.9833], ["Sc", 0.7126, 0.2132, 0.5302], ["O", 0.9526, 0.9911, 0.7984], ["O", 0.2418, 0.1454, 0.8856], ["O", 0.812, 0.5573, 0.5372], ["Zn", 0.1038, 0.0673, 0.9127]]}, "structure_after_r2scan": {"lattice_angstrom": [[11.229, 0.0, 0.0], [0.0, 11.229, 0.0], [0.0, 0.0, 32.528]], "sites_fractional": [["Ge", 0.9841, 0.9982, 0.4293], ["Ge", 0.2812, 0.2727, 0.4339], ["Ge", 0.9887, 0.4759, 0.4294], ["Ge", 0.2698, 0.7646, 0.4314], ["Ge", 0.498, 0.9633, 0.4343], ["Ge", 0.7581, 0.2737, 0.4272], ["Ge", 0.4909, 0.4947, 0.4328], ["Ge", 0.7761, 0.7769, 0.4284], ["Ge", 0.3855, 0.1194, 0.3937], ["Ge", 0.3749, 0.6237, 0.3877], ["Ge", 0.8685, 0.1278, 0.3862], ["Ge", 0.8805, 0.6239, 0.3892], ["Si", 0.1333, 0.3704, 0.3893], ["Si", 0.1281, 0.8806, 0.391], ["Si", 0.6268, 0.3892, 0.3872], ["Si", 0.6313, 0.8732, 0.3854], ["Si", 0.2528, 0.0022, 0.3479], ["Si", 0.2487, 0.4994, 0.3458], ["Si", 0.7478, 0.0012, 0.3441], ["Si", 0.7513, 0.5052, 0.3451], ["Ge", 0.0032, 0.2516, 0.3455], ["Ge", 0.0063, 0.7544, 0.3465], ["Ge", 0.5035, 0.2523, 0.3472], ["Ge", 0.5016, 0.7497, 0.3447], ["Ge", 0.1264, 0.1236, 0.3021], ["Ge", 0.3736, 0.3764, 0.3021], ["Ge", 0.1264, 0.6236, 0.3021], ["Ge", 0.3736, 0.8764, 0.3021], ["Ge", 0.6264, 0.1236, 0.3021], ["Ge", 0.8736, 0.3764, 0.3021], ["Ge", 0.6264, 0.6236, 0.3021], ["Ge", 0.8736, 0.8764, 0.3021], ["Ge", 0.0014, 0.9986, 0.2579], ["Ge", 0.2486, 0.2514, 0.2579], ["Ge", 0.0014, 0.4986, 0.2579], ["Ge", 0.2486, 0.7514, 0.2579], ["Ge", 0.5014, 0.9986, 0.2579], ["Ge", 0.7486, 0.2514, 0.2579], ["Ge", 0.5014, 0.4986, 0.2579], ["Ge", 0.7486, 0.7514, 0.2579], ["Ge", 0.3736, 0.1236, 0.2148], ["Ge", 0.3736, 0.6236, 0.2148], ["Ge", 0.8736, 0.1236, 0.2148], ["Ge", 0.8736, 0.6236, 0.2148], ["Si", 0.1264, 0.3764, 0.2148], ["Si", 0.1264, 0.8764, 0.2148], ["Si", 0.6264, 0.3764, 0.2148], ["Si", 0.6264, 0.8764, 0.2148], ["Si", 0.2486, 0.9986, 0.1726], ["Si", 0.2486, 0.4986, 0.1726], ["Si", 0.7486, 0.9986, 0.1726], ["Si", 0.7486, 0.4986, 0.1726], ["Ge", 0.0014, 0.2514, 0.1726], ["Ge", 0.0014, 0.7514, 0.1726], ["Ge", 0.5014, 0.2514, 0.1726], ["Ge", 0.5014, 0.7514, 0.1726], ["Ge", 0.1264, 0.1236, 0.1295], ["Ge", 0.3736, 0.3764, 0.1295], ["Ge", 0.1264, 0.6236, 0.1295], ["Ge", 0.3736, 0.8764, 0.1295], ["Ge", 0.6264, 0.1236, 0.1295], ["Ge", 0.8736, 0.3764, 0.1295], ["Ge", 0.6264, 0.6236, 0.1295], ["Ge", 0.8736, 0.8764, 0.1295], ["Ge", 0.0039, 0.9936, 0.0846], ["Ge", 0.2456, 0.2517, 0.0834], ["Ge", 0.0001, 0.4964, 0.0847], ["Ge", 0.2523, 0.7446, 0.0845], ["Ge", 0.5023, 0.9975, 0.0864], ["Ge", 0.7495, 0.252, 0.0834], ["Ge", 0.5032, 0.4973, 0.0815], ["Ge", 0.7575, 0.7433, 0.0846], ["Ge", 0.3541, 0.101, 0.0442], ["Ge", 0.3719, 0.6182, 0.0364], ["Ge", 0.8751, 0.1172, 0.0412], ["Ge", 0.8464, 0.5838, 0.0408], ["Si", 0.1257, 0.3797, 0.0376], ["Si", 0.1153, 0.8548, 0.042], ["Si", 0.625, 0.3699, 0.0358], ["Si", 0.6337, 0.8767, 0.0446], ["Si", 0.257, 0.9523, 0.0019], ["Si", 0.2205, 0.5234, 0.9922], ["Si", 0.7265, 0.0198, 0.001], ["Si", 0.7319, 0.4061, 0.9725], ["Ge", 0.9894, 0.2519, 0.9957], ["Ge", 0.9928, 0.7053, 0.005], ["Ge", 0.4927, 0.2097, 0.0021], ["Ge", 0.4956, 0.7736, 0.0012], ["Sc", 0.9724, 0.1303, 0.5262], ["O", 0.9033, 0.1718, 0.6262], ["Zn", 0.5294, 0.3418, 0.6768], ["O", 0.6859, 0.1398, 0.5968], ["O", 0.639, 0.3253, 0.9441], ["Sc", 0.8511, 0.8747, 0.8371], ["Zn", 0.8547, 0.1347, 0.6834], ["O", 0.1842, 0.1924, 0.6975], ["O", 0.6843, 0.232, 0.4716], ["Sc", 0.2457, 0.5281, 0.7749], ["Zn", 0.6594, 0.6312, 0.6784], ["Sc", 0.9118, 0.8464, 0.6896], ["Sc", 0.5717, 0.8586, 0.8992], ["O", 0.9513, 0.2594, 0.8022], ["Sc", 0.4735, 0.7364, 0.6124], ["O", 0.114, 0.2239, 0.558], ["O", 0.8942, 0.4357, 0.6217], ["O", 0.497, 0.9883, 0.7473], ["Zn", 0.787, 0.598, 0.8345], ["O", 0.4277, 0.2823, 0.6342], ["Zn", 0.2666, 0.2465, 0.6449], ["O", 0.5406, 0.5046, 0.8916], ["O", 0.3342, 0.6365, 0.6336], ["O", 0.1148, 0.6178, 0.9804], ["O", 0.725, 0.5665, 0.7326], ["O", 0.7056, 0.336, 0.6712], ["Sc", 0.7035, 0.724, 0.7668], ["O", 0.3755, 0.8713, 0.4492], ["O", 0.7574, 0.7892, 0.8902], ["Sc", 0.7721, 0.2995, 0.6151], ["Zn", 0.9289, 0.308, 0.9098], ["Zn", 0.2047, 0.3513, 0.5311], ["O", 0.2523, 0.6162, 0.7226], ["Zn", 0.6861, 0.3995, 0.8824], ["Zn", 0.0285, 0.3274, 0.5995], ["O", 0.8684, 0.7137, 0.8025], ["Zn", 0.5559, 0.1262, 0.8413], ["O", 0.6208, 0.6345, 0.6062], ["O", 0.4253, 0.2052, 0.9501], ["Zn", 0.2269, 0.5129, 0.893], ["Sc", 0.5778, 0.1495, 0.7459], ["Zn", 0.4498, 0.8394, 0.7145], ["Sc", 0.4992, 0.873, 0.7975], ["O", 0.8647, 0.2776, 0.5418], ["O", 0.7535, 0.5209, 0.9443], ["Zn", 0.8766, 0.8836, 0.9263], ["O", 0.2255, 0.0807, 0.6276], ["O", 0.508, 0.7662, 0.8519], ["Zn", 0.665, 0.9232, 0.6821], ["O", 0.5274, 0.5562, 0.4803], ["Sc", 0.9956, 0.4096, 0.828], ["Zn", 0.1063, 0.041, 0.6712], ["Zn", 0.6467, 0.5087, 0.569], ["O", 0.2063, 0.3713, 0.75], ["Sc", 0.4557, 0.3647, 0.9172], ["O", 0.4647, 0.9184, 0.6069], ["O", 0.0803, 0.5397, 0.7981], ["O", 0.3025, 0.8651, 0.6863], ["O", 0.0812, 0.6447, 0.6358], ["Zn", 0.7309, 0.9319, 0.4981], ["O", 0.6875, 0.3402, 0.7626], ["O", 0.2525, 0.2345, 0.4869], ["O", 0.6733, 0.1268, 0.7985], ["Zn", 0.7824, 0.255, 0.8132], ["O", 0.5237, 0.5086, 0.6977], ["O", 0.8037, 0.0583, 0.5284], ["Zn", 0.52, 0.2118, 0.5943], ["Sc", 0.0864, 0.3557, 0.7018], ["Sc", 0.1967, 0.5511, 0.6015], ["O", 0.862, 0.3325, 0.9707], ["Zn", 0.7497, 0.7654, 0.611], ["Zn", 0.9845, 0.633, 0.76], ["O", 0.2957, 0.6303, 0.8586], ["O", 0.7792, 0.0063, 0.9541], ["O", 0.0694, 0.8746, 0.6499], ["O", 0.5795, 0.7609, 0.9541], ["O", 0.8712, 0.8963, 0.4485], ["Sc", 0.4798, 0.5934, 0.8446], ["O", 0.1555, 0.3868, 0.6411], ["O", 0.2853, 0.5002, 0.5423], ["O", 0.7941, 0.2369, 0.8842], ["O", 0.6183, 0.1122, 0.9872], ["Sc", 0.2654, 0.0572, 0.8262], ["O", 0.0662, 0.3951, 0.8849], ["O", 0.4159, 0.4736, 0.7968], ["Sc", 0.5074, 0.9301, 0.5474], ["O", 0.2014, 0.0106, 0.9606], ["O", 0.9363, 0.2595, 0.7174], ["Zn", 0.9146, 0.5566, 0.5781], ["O", 0.9675, 0.4924, 0.7149], ["Zn", 0.1727, 0.058, 0.5721], ["Zn", 0.1777, 0.2686, 0.8998], ["Sc", 0.8065, 0.3938, 0.719], ["Zn", 0.3277, 0.7985, 0.867], ["O", 0.3806, 0.3881, 0.4467], ["O", 0.0087, 0.9863, 0.5685], ["O", 0.5623, 0.784, 0.6699], ["O", 0.4542, 0.262, 0.7253], ["O", 0.0287, 0.0791, 0.4723], ["O", 0.2404, 0.7035, 0.4813], ["Zn", 0.8852, 0.4195, 0.5093], ["Zn", 0.4122, 0.3272, 0.8299], ["O", 0.2826, 0.4721, 0.9504], ["Sc", 0.2906, 0.2149, 0.7465], ["Sc", 0.822, 0.0296, 0.5941], ["O", 0.3265, 0.899, 0.817], ["Zn", 0.3398, 0.963, 0.6408], ["O", 0.797, 0.9187, 0.6404], ["Zn", 0.3453, 0.0587, 0.9262], ["O", 0.6757, 0.8595, 0.5572], ["Sc", 0.6853, 0.1493, 0.9219], ["O", 0.3989, 0.9154, 0.903], ["O", 0.6842, 0.8725, 0.8074], ["O", 0.5162, 0.7385, 0.7589], ["Zn", 0.9413, 0.5696, 0.6618], ["Zn", 0.1368, 0.5936, 0.5161], ["O", 0.3129, 0.3606, 0.8784], ["Sc", 0.9973, 0.1188, 0.764], ["O", 0.5058, 0.1293, 0.5425], ["O", 0.4317, 0.7516, 0.5482], ["O", 0.3995, 0.1668, 0.807], ["Zn", 0.7562, 0.9876, 0.7652], ["O", 0.5458, 0.2804, 0.8687], ["O", 0.971, 0.9462, 0.8838], ["O", 0.5622, 0.9769, 0.4836], ["O", 0.8263, 0.4399, 0.8449], ["O", 0.8207, 0.6892, 0.6613], ["O", 0.8753, 0.3713, 0.4481], ["Zn", 0.4054, 0.6023, 0.5164], ["O", 0.8985, 0.7584, 0.9646], ["O", 0.7116, 0.7625, 0.4774], ["Zn", 0.7601, 0.7122, 0.5303], ["Zn", 0.378, 0.5768, 0.6868], ["O", 0.298, 0.9834, 0.5376], ["O", 0.611, 0.031, 0.8863], ["O", 0.8902, 0.7298, 0.5738], ["O", 0.1695, 0.1126, 0.7797], ["O", 0.6359, 0.3452, 0.5721], ["O", 0.971, 0.02, 0.7084], ["O", 0.0642, 0.4789, 0.5624], ["O", 0.0431, 0.2065, 0.9444], ["O", 0.7659, 0.846, 0.7268], ["Sc", 0.0386, 0.8101, 0.5927], ["Sc", 0.5774, 0.4812, 0.7598], ["Zn", 0.2726, 0.8164, 0.5286], ["O", 0.7051, 0.0788, 0.7088], ["Zn", 0.3603, 0.1283, 0.5129], ["Zn", 0.7429, 0.6876, 0.9419], ["O", 0.1606, 0.72, 0.5611], ["O", 0.0232, 0.5119, 0.481], ["O", 0.029, 0.7474, 0.7205], ["O", 0.6332, 0.5831, 0.8088], ["Sc", 0.1689, 0.7417, 0.6826], ["O", 0.374, 0.8743, 0.9894], ["Sc", 0.6881, 0.204, 0.531], ["O", 0.9057, 0.9969, 0.7955], ["O", 0.2143, 0.1093, 0.8838], ["O", 0.7862, 0.5416, 0.5353], ["Zn", 0.0798, 0.0357, 0.9161]]}, "definitions": "The barrier for holes is the channel's valence edge less the insulator's, and that for electrons is the insulator's conduction edge less the channel's. By our own rule, the glass's valence edge passes over one filled level for every 20 anions, which in oxides usually puts it 0.2 to 0.7 eV under the highest, and with nitrogen can put it further. Its conduction edge passes over up to as many empty levels that are spread over fewer than ten atoms.", "run_times": ["r²SCAN and HSE06 on the channel's crystal in our DFT code (8 atoms): 227 s on 16 vCPUs (AMD EPYC).", "melt, quench and vibrations of the glass with PET-MAD, 6 runs (121 atoms): 1,532 to 2,779 s each on 4 vCPUs (AMD EPYC, Intel Xeon).", "r²SCAN relaxation of the glass in our DFT code, 6 runs (121 atoms): 198 to 556 s each on 16 vCPUs (AMD EPYC, Intel Xeon).", "levels of the glass in our DFT code, once with HSE06 and twice with dielectric-dependent PBE0, 6 runs (121 atoms): 420 to 1,261 s each on 16 vCPUs (AMD EPYC, Intel Xeon).", "melt and quench of the insulator on the channel with PET-MAD, 10 runs (247 atoms): 689 to 1,807 s each on 16 vCPUs (AMD EPYC, Intel Xeon).", "r²SCAN relaxation of the stack in our DFT code, 10 runs (247 atoms): 240 to 1,325 s each on 16 vCPUs (AMD EPYC, Intel Xeon)."]}